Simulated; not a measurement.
{"formula": "PoO2", "space_group": "Fm-3m", "property": "point defect", "of": {"defect": "Po vacancy"}, "method": {"name": "r²SCAN supercell at one k-point, searched from several starting structures in PBEsol, corrected for its size, and set against HSE06's band edges", "program": "VASP 6.6.1, with our DFT code for the band edges and the permittivity, and pydefect 0.10.1 for the correction", "known_error": "This sort of defect wasn't checked systematically, but donors' levels deeper than 0.1 eV were 0.4 eV from measured ones on average, and anion vacancies' 0.6 eV; formation energies were 0.5 eV off for Schottky and Frenkel pairs, nearly all in halides, and a like calculation of neutral oxygen vacancies was 0.8 eV off."}, "notes": ["Charges from +4 to −4 were calculated, in a supercell of 60 atoms whose images lie 10.2 Å apart. There, at one mean-value k-point, away from Γ, VASP relaxed 56 defect structures with PBEsol, and then, with r²SCAN, the best at each charge that the defect held. A relaxation stops, often at its first step in the second functional, once it is predicted to gain under 4 meV more in the first or 8 meV in the second, and that gain is counted. One that runs out of steps may have up to 50 meV left. The size correction (after Kumagai and Oba) uses a static permittivity of over 200.", "The remaining notes are on the crystal's structure and ground state.", "A real form can lie above another if it is made at high pressure or temperature. DFT can also misrank two forms, as r²SCAN puts rutile above anatase, and hcp Co above bcc.", "Nearly all the compounds of Po from which the hull is built are copies of like elements' compounds, so a missing competing phase is likelier than usual.", "Without spin–orbit coupling, the gap in r²SCAN of a compound of Pb, Bi or Po can be far wider than the real one, as it is in PbTe and Bi₂Te₃.", "With spin–orbit coupling a gap in r²SCAN is usually too narrow, so it needn't be nearer the real one than the gap without."], "caution": "Some of these results are doubtful; see the notes after them.", "structure": {"cell": {"a": 5.453}, "sites": [["Po", "4a", 0, 0, 0], ["O", "8c", 0.25, 0.25, 0.25]], "relaxed_in": "r²SCAN", "starting_structure": "a measured one from the Crystallography Open Database"}, "values": {"host_band_gap_eV": 2.58, "stable_charges": null, "transition_levels": [{"charges": "-3/-4", "above_valence_band_eV": null, "below_conduction_band_eV": null}], "formation_energy_with_fermi_level_at_valence_band_top_eV": {"+4": 1.22, "+3": 1.89, "0": 4.17, "-3": null, "-4": 7.24}, "formation_energy_with_fermi_level_in_mid_gap_eV": 2.07, "growth_for_these_energies": {"favours_the_defect": "most", "chemical_potentials_from_elements_at_0_K_eV": {"Po": -0.85}, "in_equilibrium_with": ["O₂ gas at 1000 K and 1 bar"]}, "opposite_growth": {"chemical_potentials_from_elements_at_0_K_eV": {"Po": 0.0}, "in_equilibrium_with": ["elemental Po"], "adds_to_formation_energy_eV": 0.85}}, "ground_state": {"method": "r²SCAN", "program": "our DFT code", "energy_above_hull_meV_per_atom": 73, "magnetic_order": "none"}, "notes_on_the_results": {"notes": ["Aligned by the mean electrostatic potential, HSE06's valence-band top lies 0.51 eV below r²SCAN's, and its conduction-band bottom 0.13 eV above r²SCAN's, whose gap is 1.94 eV with the supercell's settings. These values leave out spin–orbit coupling, which narrows the ground state's gap by 0.62 eV. Unless it is said below, a deep level stays put while those edges move, so its depth changes by that edge's shift.", "The level (−3/−4) isn't settled: at a charge of −3, the search for a trapped hole found only one that has at most a quarter of its orbital on any one atom, and whose depth this method can't give. Whatever that state's energy, the charges −2 and −4 cross 0.55 eV above the valence-band top and 2.04 eV below the conduction-band bottom.", "At a charge of −4, its 8 nearest O (at first 2.36 Å away) move about 0.25 Å outwards. At a charge of 0, with two unpaired electrons and 88% of the atoms' spin on two O, one O atom nearby moves 1.3 Å towards the site, and then has 1 O at 1.24 Å, while one other O atom moves 0.9 Å towards the site. At a charge of +3, with one unpaired electron and 72% of the atoms' spin on two O, one O atom nearby moves 1.5 Å towards the site, and then has 1 O at 1.31 Å, while 2 other O atoms move 0.8 to 1.3 Å towards the site, and 4 atoms have between them formed 2 O–O bonds of 1.27 to 1.31 Å. At a charge of +4, one O atom nearby moves 1.8 Å, and then has 1 O at 1.26 Å, while 3 other O atoms move 1.2 to 1.6 Å, and 4 atoms have between them formed 2 O–O bonds of 1.26 Å.", "At a charge of −2 it or the atoms near it can rearrange, but the best such structure that was found misses being stable by 0.44 eV where it comes nearest: one O atom nearby moves 1.4 Å, and then has 1 O at 1.46 Å.", "The following capture's numbers are only for information, and aren't settled, since the energy of one of its two charges isn't. At a charge of 0 the defect can capture an electron from the conduction-band bottom, which frees 1.49 eV. The atoms then move, by 6.1 amu^½ Å in mass-weighted distance, and give 1.09 eV to phonons, so the emission peaks at 0.40 eV. Of that relaxation, 0.26 eV is the correction for the cell's size, mostly for the ions' polarisation beyond it. The motion and its forces are only those within the cell. By the forces that set off that motion, the phonons' mean energy is 95 meV, and so the Huang–Rhys factor is 11. That makes the band 0.76 eV wide at half its height in the cold, and 0.78 eV at 300 K. The two states' parabolas cross 0.04 eV up, which is the classical barrier to capture without light. Any error in HSE06's gap passes into these energies. This capture is at the level (0/−1), 1.09 eV above the valence-band top and 1.49 eV below the conduction-band bottom. That isn't among the levels above, since the state at a charge of −1 misses being stable by 0.33 eV where it comes nearest. In that state, with one unpaired electron and 80% of the atoms' spin on two O, one O atom nearby moves 1.4 Å, and then has 1 O at 1.34 Å.", "At a charge of +4 at least one starting structure didn't settle, or rearranged the whole cell, and is left out. At a charge of −2 or above, the vacancy's holes can bond the anions around it in many ways. So further starting structures brought those anions together, or moved one towards the empty site. The most promising new structures, if any, were also relaxed in r²SCAN, and count where it finds them clearly lower. A still lower one isn't ruled out.", "These further numbers aren't settled. A state at a charge of −3 isn't counted, since a carrier might trap itself more deeply. If it is counted, then by r²SCAN's own states, at +4, +3, +2, +1, 0, −1, −2, −3 and −4, (−3/−4) lies 0.35 eV inside the valence band, and (0/−4) lies 0.77 eV above the valence-band top. A carrier in a wide orbital is counted from its band edge there, and moves with it from r²SCAN to HSE06. The energy of a hole in a wide orbital depends on the cell. At its one k-point, the perfect crystal's highest filled level lies 0.54 eV below the valence-band top. At a charge of −3 the search for a trapped hole found one that is bound by 0.25 eV, but only 18% of it lies on its leading atom. The distortion that traps the hole costs 0.82 eV, so that its light would peak at 1.51 eV.", "The closed shell at a charge of +2 came out unstable beside a stable open one, from whose structure it wasn't started. So a lower form or spin of it may have been missed, and its energy and levels aren't settled. Whether a charge more positive than −3 is stable isn't known, since that turns on an energy that this method can't give.", "These numbers aren't settled, and are only for information. The charges that came out stable are +4, +3, 0 and −4. With the Fermi level at the valence-band top, the formation energy came out at 3.25 eV at a charge of +2, 3.46 eV at +1, 5.27 eV at −1, 6.15 eV at −2 and 7.22 eV or less at −3. A bound isn't a run's energy, but that of the next charge with a weakly bound carrier added. Counted from the valence-band top, the runs put the level (+4/+3) at 0.67 eV, the level (+3/0) at 0.76 eV and the level (0/−4) at 0.77 eV.", "O₂ is taken as no richer than at 1000 K and 1 bar, and all else is at 0 K. With the Fermi level less than 0.77 eV below the conduction-band bottom its energy is below zero, so it would form until it had pushed the Fermi level back.", "The size correction reaches 2.3 eV, so the energy at a charge of +4, +3 and −4 is less sure. Each charge's spin was chosen at a k-point that splits degenerate levels, and in PBEsol unless another came close there, so a higher one may be the true one. Only the nearest neighbours are listed, so longer bonds may be left out. In such a compound of Po, HSE06's gap may be too wide as well as too narrow, and the levels' depths err with it. The edges' error also passes into the formation energies of charged states, and of those with a shallow or localised carrier.", "The remaining notes are on the crystal's structure and ground state.", "Its volume ends 9% smaller than in the measured structure from which it began, which is beyond the usual error.", "The crystal lies 73 meV per atom above another structure of this formula, one built by analogy with a form of TeO₂, in space group Pbca."]}, "run_times": {"this_property": ["Our DFT code, r²SCAN single point (3 atoms, 6×6×6 k-mesh): 2 s on 4 vCPUs (AMD EPYC).", "Our DFT code, HSE06 single point with band energies (3 atoms, 6×6×6 k-mesh, bands at 2 k-points): 9 s on 16 vCPUs (AMD EPYC).", "Our DFT code, r²SCAN single point with band energies (3 atoms, 432 k-points, bands at 4 k-points): 2 s on 4 vCPUs (AMD EPYC).", "Our DFT code, r²SCAN DFPT Γ-point phonons, permittivity and Born charges with their ground state (3 atoms, 6×6×6 k-mesh, 6×6×6 k-mesh for the field's response in a reduced basis, 10×10×10 k-mesh for the sum of the electric susceptibility): 22 s on 4 vCPUs (Intel Xeon 6975P-C).", "Our DFT code, r²SCAN DFPT Γ-point phonons with their ground state (3 atoms, 1,024 k-points): 1.9 min on 4 vCPUs (AMD EPYC 7R43).", "pydefect, finite-size charge corrections, 66 runs: 2 to 3 s each on 4 vCPUs, summing to 2.5 min.", "Its runs, timed or not, include those on the perfect crystal, and any on an element, but not those behind its hull of competing phases."]}}